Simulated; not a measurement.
{"formula": "TlBaPSe4", "space_group": "P2_1/m", "property": "Bader charges", "method": {"name": "r²SCAN+rVV10, with Bader's analysis of the density", "program": "our DFT code", "known_error": "In our tests on over 100 crystals, our DFT code's and VASP's mean charges of an element differed by 0.01 e in the median, and by about 0.3 e at most, in perchlorates, where our DFT code's match a calculation with all the electrons."}, "notes": ["Sites are numbered by element in the order of the structure's list, and are given only where an element's atoms differ by 0.05 e or more.", "A Bader charge is not an oxidation state: in a salt it's usually smaller, and in an alloy it also counts how the atoms share the space.", "Our own script averages the atoms' charges, and gives any maximum of the density on a bond between two like atoms of a non-metal or metalloid to those atoms.", "The values leave out spin–orbit coupling.", "The remaining notes are on the crystal's structure and ground state.", "The gap in r²SCAN+rVV10 is typically 20 to 30% too narrow, by our tests."], "structure": {"cell": {"a": 6.859, "b": 6.985, "c": 9.107, "beta": 108.26}, "sites": [["Tl", "2e", 0.2055, 0.25, 0.414], ["Ba", "2e", 0.281, 0.25, 0.9627], ["P", "2e", 0.6825, 0.25, 0.7749], ["Se", "2e", 0.8293, 0.25, 0.0322], ["Se", "2e", 0.9007, 0.25, 0.6447], ["Se", "4f", 0.4779, 0.5015, 0.7172]], "relaxed_in": "r²SCAN+rVV10", "starting_structure": "a calculated one from the Alexandria database"}, "values": {"mean_charges_e": {"Tl": 0.61, "Ba": 1.46, "P": 0.51, "Se": -0.65}, "charges_of_unlike_sites_e": {"Se1": -0.75, "Se2": -0.6, "Se3": -0.62}, "mean_basin_volumes_Å3": {"Tl": 31.7, "Ba": 27.0, "P": 14.5, "Se": 33.5}}, "ground_state": {"method": "r²SCAN+rVV10", "program": "our DFT code", "energy_above_hull_meV_per_atom": 9, "magnetic_order": "none"}, "run_times": {"this_property": ["Our DFT code, r²SCAN+rVV10 single point with Bader charges (14 atoms, 96 k-points): 14 s on 16 vCPUs (AMD EPYC)."]}}